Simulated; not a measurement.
{"formula": "SrGa2Te4", "space_group": "I422", "property": "Seebeck coefficient against doping and temperature", "of": {"carriers": "electrons"}, "method": {"name": "Boltzmann equation at a constant relaxation time, on r²SCAN's bands with spin–orbit coupling and without rVV10", "program": "The DFT code and BoltzTraP2 26.3.1", "known_error": "In our tests on 18 doped crystals with gaps under 1 eV in r²SCAN, it missed 76 measured coefficients by 24 μV/K in the median, and nine in ten by under 100."}, "notes": ["BoltzTraP2 interpolated the bands from 109 k-points that symmetry leaves distinct, and misses further points near the edges by about 1 meV.", "The undoped values hang on the gap, and the coefficient above all on the assumption that electrons and holes have the same relaxation time. At 300 K they hold only for a perfect crystal, since a real one's defects can outnumber so few carriers.", "Each mass is that of one parabolic band with as many electrons and the same conductivity or Seebeck coefficient. Those are of the electrons alone, and count the undoped crystal's own among them.", "The values without an axis are for grains of all orientations side by side.", "While one sign of carrier conducts, the coefficient depends on how the relaxation time changes with energy, and not on its length. The second set of values has scattering in proportion to the density of states, which in doped crystals missed measurements by more, nearly always falling short, and sometimes had the wrong sign.", "The highest power factor is sought among the dopings of 10¹⁷ to 10²¹ per cm³ that give the coefficient the carriers' own sign, and leave the Fermi level within 0.5 eV of the gap.", "Doping only moves the Fermi level in the static crystal's bands, which is crude at 10²¹ per cm³. Phonon drag and polarons are left out, and whether the crystal can be so doped or so heated isn't calculated.", "The remaining notes are on the crystal's structure and ground state.", "Without spin–orbit coupling, a narrow gap in r²SCAN+rVV10 of a compound of Sb, Te, Hg or Tl can be too wide as well as too narrow.", "With spin–orbit coupling a gap in r²SCAN+rVV10 is usually too narrow, so it needn't be nearer the real one than the gap without."], "caution": "Some of these results are doubtful; see the notes after them.", "structure": {"cell": {"a": 8.256, "c": 6.685}, "sites": [["Sr", "2a", 0, 0, 0], ["Ga", "4c", 0, 0.5, 0], ["Te", "8j", 0.1747, 0.6747, 0.25]], "relaxed_in": "r²SCAN+rVV10", "starting_structure": "a calculated one from the Materials Project"}, "values": {"net_doping_per_cm3": [1e+18, 1e+19, 1e+20, 1e+21], "seebeck_coefficient_microvolt_per_K": {"300 K": [-301, -126, -33, null], "600 K": [-321, -201, -65, null], "900 K": [-167, -223, -94, null]}, "seebeck_coefficient_with_scattering_by_density_of_states_microvolt_per_K": {"300 K": [-253, -90, -15, null], "600 K": [-318, -154, -31, null], "900 K": [-256, -190, -49, null]}, "seebeck_coefficient_by_axis_microvolt_per_K": {"a": {"300 K": [-301, -126, -33, null], "600 K": [-346, -200, -64, null], "900 K": [-216, -230, -93, null]}, "c": {"300 K": [-302, -127, -34, null], "600 K": [-277, -201, -66, null], "900 K": [-93, -211, -96, null]}}, "conductivity_over_relaxation_time_1e18_per_ohm_m_s": {"300 K": [0.12, 1.2, 10, null], "600 K": [0.15, 1.2, 10, null], "900 K": [0.53, 1.2, 9.7, null]}, "conductivity_over_relaxation_time_by_axis_1e18_per_ohm_m_s": {"a": {"300 K": [0.12, 1.2, 9.8, null], "600 K": [0.14, 1.1, 9.6, null], "900 K": [0.48, 1.2, 9.3, null]}, "c": {"300 K": [0.13, 1.3, 11, null], "600 K": [0.16, 1.2, 11, null], "900 K": [0.63, 1.3, 10, null]}}, "undoped_seebeck_coefficient_microvolt_per_K": {"300 K": -212, "600 K": -164, "900 K": -136}, "undoped_seebeck_coefficient_with_scattering_by_density_of_states_microvolt_per_K": {"300 K": -592, "600 K": -357, "900 K": -262}, "undoped_seebeck_coefficient_by_axis_microvolt_per_K": {"a": {"300 K": -524, "600 K": -279, "900 K": -195}, "c": {"300 K": 116, "600 K": -16, "900 K": -51}}, "undoped_conductivity_over_relaxation_time_1e18_per_ohm_m_s": {"300 K": 0.00056, "600 K": 0.073, "900 K": 0.49}, "undoped_conductivity_over_relaxation_time_by_axis_1e18_per_ohm_m_s": {"a": {"300 K": 0.00043, "600 K": 0.062, "900 K": 0.43}, "c": {"300 K": 0.00082, "600 K": 0.096, "900 K": 0.6}}, "undoped_carriers_of_each_sign_per_cm3": {"300 K": 3000000000000000.0, "600 K": 4.5e+17, "900 K": 3.3e+18}, "fermi_level_above_the_conduction_band_bottom_eV": {"300 K": [-0.02, 0.07, 0.32, null], "600 K": [-0.1, 0.03, 0.31, null], "900 K": [-0.1, -0.01, 0.29, null]}, "conductivity_mass_in_electron_masses": {"300 K": [0.23, 0.23, 0.28, null], "600 K": [0.24, 0.24, 0.28, null], "900 K": [0.25, 0.26, 0.29, null]}, "seebeck_mass_in_electron_masses": {"300 K": [0.22, 0.22, 0.24, null], "600 K": [0.22, 0.23, 0.24, null], "900 K": [0.23, 0.23, 0.24, null]}, "highest_power_factor_over_relaxation_time_1e10_W_per_m_K2_s": {"300 K": 1.9, "600 K": 5.2, "900 K": 9.2}, "doping_at_that_power_factor_per_cm3": {"300 K": 9e+18, "600 K": 3e+19, "900 K": 5e+19}, "seebeck_coefficient_at_that_power_factor_microvolt_per_K": {"300 K": -131, "600 K": -136, "900 K": -133}, "gap_of_these_bands_eV": 0.39}, "ground_state": {"method": "r²SCAN+rVV10", "program": "dft", "energy_above_hull_meV_per_atom": 11, "magnetic_order": "none"}, "notes_on_the_results": {"notes": ["The undoped crystal's own electrons and holes change the coefficient by 10 μV/K or more up to 10¹⁸ per cm³ at 600 K and up to 10¹⁹ at 900 K, and the second set's often at heavier doping and lower temperature too. Those values hang on the gap, and on giving electrons and holes the same relaxation time. r²SCAN usually makes a gap too narrow. HSE06 gives these bands a gap of 0.71 eV.", "The bands have a gap of 0.39 eV, against a gap of 0.57 eV without spin–orbit coupling.", "Within 0.3 eV of their bottom, the conduction bands have minima at the zone-boundary point k = (1, 0, 0) (one valley). Here k is in the reciprocal axes of the conventional cell. Valleys with a barrier of under 15 meV between them count as one.", "A null Seebeck coefficient at one doping is where the Fermi level would lie over 0.5 eV beyond the gap, which wasn't calculated.", "The remaining notes are on the crystal's structure and ground state.", "The crystal lies 11 meV per atom above another structure of this formula, a measured one (COD 1536651) in space group Cccm."]}, "run_times": {"this_property": ["r²SCAN single point, 2 runs (7 atoms): 6 s (45 k-points) and 11 s (192 k-points) on 4 vCPUs (AMD EPYC).", "r²SCAN single point with band energies, 2 runs (7 atoms, 96 k-points): 9 s (bands at 6 k-points) and 18 s (bands at 59 k-points) on 4 vCPUs (AMD EPYC).", "r²SCAN+SOC single point with band energies, 3 runs (7 atoms, 96 k-points): from 17 s (bands at 27 k-points) to 36 s (bands at 37 k-points) on 16 vCPUs, summing to 75 s.", "BoltzTraP2, band interpolation and Boltzmann transport (7 atoms, 10 bands, 109 irreducible k-points): 6 s on 4 vCPUs (AMD EPYC).", "BoltzTraP2, band interpolation and search for valleys (7 atoms, 10 bands, 109 irreducible k-points): 2 s on 4 vCPUs (AMD EPYC).", "Together these used 23 vCPU-minutes."]}}